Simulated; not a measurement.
{"formula": "CrMn2SbN", "space_group": "P4/mmm", "property": "magnetocrystalline anisotropy and orbital moments", "method": {"name": "r²SCAN with spin–orbit coupling, in the projected form, by second variation, summed by tetrahedra, without the spins' canting", "program": "dft", "known_error": "On 20 ferromagnetic metals in our tests, given their measured structures and orders, it had the measured easy direction for 16 and the anisotropy constant within a factor of two for 10, but another order can reverse its sign. r²SCAN has no unique form for spins that can tilt. On 60 random magnets with small cells, in the DFT code but with smearing, older PAW data and coarser k-meshes, the spin–orbit part in its multicollinear form, which we trust less, differed from the projected form's by a median of 21%, and had the other sign for 6."}, "notes": ["The anisotropy is for 0 K, and includes the dipolar energy. We haven't tested the orbital moments against measurements.", "The remaining notes are on the crystal's structure and ground state.", "r²SCAN can give a metal moments that are too large, or that the real one lacks, and can choose the wrong order.", "r²SCAN's large moments on Mn made several metals' volumes over 5% too large in our tests."], "caution": "The crystal's structure or ground state is in some doubt; see the notes after the results.", "values": {"anisotropy_constant_MJ_per_m3": -0.86, "anisotropy_energy_meV_per_magnetic_atom": -0.13, "easy_plane_at_right_angles_to": "c", "direction_is_clear_of_the_k_point_error": true, "orbital_moments_μB": {"spins along c": {"Cr": 0.01, "Mn": 0.008, "Sb": 0.006}, "spins along a": {"Cr": -0.011, "Mn": 0.02, "Sb": 0.002}}}, "structure": {"cell": {"a": 4.154, "c": 4.207}, "sites": [["Cr", "1a", 0, 0, 0], ["Mn", "2e", 0, 0.5, 0.5], ["Sb", "1c", 0.5, 0.5, 0], ["N", "1b", 0, 0, 0.5]], "relaxed_in": "r²SCAN", "starting_structure": "a calculated one from the Alexandria database"}, "ground_state": {"method": "r²SCAN", "program": "dft", "energy_above_hull_meV_per_atom": 86, "magnetic_order": "antiferromagnetic"}, "notes_on_the_results": {"notes": ["In the calculated order, spins are opposed in all of the Mn–Mn pairs at 2.94 Å and in half of the Cr–Mn pairs at 2.96 Å. The real crystal's pattern can be another.", "Spin–orbit coupling is added to the collinear state by second variation. In r²SCAN the spin moments within atomic spheres are Cr ±2.89, Mn ±3.55 μB. The magnetic atoms are taken to be those of Cr and Mn.", "The spins lie in the plane at right angles to c. Along c they cost 0.130 meV per magnetic atom more, so K = −0.86 MJ/m³, to within about 0.06 from the k-points and how they are summed.", "In meV per magnetic atom, the energy along a less that along c is made of −0.149 from spin–orbit coupling in second variation with smearing, −0.002 from removing the smearing and +0.020 from the dipolar fields between the atoms (without a sample's shape). Half the change in each element's spin–orbit energy is Cr −0.058, Mn −0.045, Sb −0.044, N +0.001. That splits what two elements cause together equally between them, and would add up to the first part if second order were exact.", "Orbital moments are means over a site's atoms, projected on orthogonalised (Löwdin) atomic orbitals, in second variation, and positive where parallel to the atom's spin.", "The dipolar part is summed over the spin density of the run without spin–orbit coupling. It leaves out each atom's field on itself, taking an atom to be all the points that lie nearest to it. With touching spheres as the atoms, it would be +0.017 meV per magnetic atom, in place of +0.020.", "In its projected form, r²SCAN sees the spin density only along the direction that is being tested, so a tilt of the spins away from that direction has no exchange field. Symmetry lets the spins cant when they lie along some of these directions. The projected form leaves out the energy of that canting, which can exceed the whole anisotropy, and reverse its sign.", "The finest k-mesh has 3,240 points. The directions' energies are summed on it by tetrahedra, which have no smearing but converge more slowly with the k-mesh. The density, the spin and orbital moments and the elements' shares have a Gaussian smearing of 0.1 eV. The PAW data and the cutoff, of 561 eV, are the defaults of the DFT code.", "The remaining notes are on the crystal's structure and ground state.", "In its magnetic order, a distortion shifts atoms by up to 0.09 Å, which is averaged out in the structure that is given."]}, "run_times": {"this_property": ["r²SCAN single point (10 atoms, 405 k-points, spin-polarised): 26 s on 4 vCPUs (Intel Xeon).", "NumPy and SciPy, dipolar sum over the spin density: 4 s on 4 vCPUs (Intel Xeon).", "r²SCAN single point with force-theorem magnetic anisotropy, continued from the converged state (10 atoms, 405 k-points, 3,240-point k-mesh for the non-self-consistent bands, spin-polarised): 6.3 min on 4 vCPUs (Intel Xeon).", "Together these used 27 vCPU-minutes."]}}